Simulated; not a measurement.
{"formula": "MgPd2", "space_group": "C2/m", "property": "electric field gradients and quadrupole couplings", "method": {"name": "r²SCAN", "program": "our DFT code", "known_error": "In our tests on 74 crystals, 83 quadrupole couplings of various elements lay typically 10% from the measured ones, and within 25% four times in five, though small ones can be far off."}, "notes": ["The gradients are for atoms at rest. Vzz is the tensor's principal value of largest size. A coupling is the size of eQVzz/h, for the isotope's tabulated quadrupole moment Q (Stone, IAEA, INDC(NDS)-0833, 2021). A site's number counts its element's sites in the structure's order."], "caution": "Some of these results are doubtful; see the notes after them.", "structure": {"cell": {"a": 8.34, "b": 4.112, "c": 5.481, "beta": 101.13}, "sites": [["Mg", "4i", 0.344, 0, 0.1899], ["Pd", "2a", 0, 0, 0], ["Pd", "2c", 0, 0, 0.5], ["Pd", "4i", 0.3285, 0, 0.6812]], "relaxed_in": "r²SCAN", "starting_structure": "a calculated one from the Alexandria database"}, "values": {"sites": {"Mg": {"Vzz_1e21_V_per_m2": 0.34, "asymmetry": 0.43, "Vzz_axis": "at 48° to its shortest bond (to Pd)", "isotope": "25Mg", "quadrupole_coupling_size_MHz": 1.62, "highest_NQR_line_MHz": 0.471}, "Pd1": {"Vzz_1e21_V_per_m2": -6.52, "asymmetry": 0.92, "isotope": "105Pd", "quadrupole_coupling_size_MHz": 104, "highest_NQR_line_MHz": 27.9}, "Pd2": {"Vzz_1e21_V_per_m2": -3.06, "asymmetry": 0.53, "isotope": "105Pd", "quadrupole_coupling_size_MHz": 48.8, "highest_NQR_line_MHz": 13.9}, "Pd3": {"Vzz_1e21_V_per_m2": 5.29, "asymmetry": 0.39, "isotope": "105Pd", "quadrupole_coupling_size_MHz": 84.4, "highest_NQR_line_MHz": 24.6}}}, "ground_state": {"method": "r²SCAN", "program": "our DFT code", "energy_above_hull_meV_per_atom": 14, "magnetic_order": "none"}, "notes_on_the_results": {"notes": ["The gradient at Pd1, Pd2 and Pd3 is what is left of large parts that cancel. In our repeats of gradients over 0.3 × 10²¹ V/m² that passed our other checks, our DFT code's and VASP's sizes differed by over a quarter at 3 of 36 sites of Pd and 12 of 55 of Pt.", "At Pd1, Pd2 and Pd3, a coarser mesh of k-points may change the gradient by up to a quarter, or by 0.04 × 10²¹ V/m² where it is small.", "Where the asymmetry is near 1, Vzz's sign and axis say little.", "The remaining notes are on the crystal's structure and ground state.", "The crystal lies 14 meV per atom above another structure of this formula, one from the Materials Project in space group Pnma."]}, "run_times": {"this_property": ["Our DFT code, r²SCAN single point with electric field gradients, 2 runs (6 atoms): 14 s (2,160 k-points) and 25 s (4,500 k-points) on 16 vCPUs (AMD EPYC)."]}}